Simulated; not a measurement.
{"formula": "C4H13N3NiO6V2", "space_group": "P-1", "property": "Bader charges", "method": {"name": "r²SCAN+rVV10, with Bader's analysis of the density", "program": "our DFT code", "known_error": "In our tests on over 100 crystals, our DFT code's and VASP's mean charges of an element differed by 0.01 e in the median, and by about 0.3 e at most, in perchlorates, where our DFT code's match a calculation with all the electrons."}, "notes": ["Sites are numbered by element in the order of the structure's list, and are given only where an element's atoms differ by 0.05 e or more.", "A Bader charge is not an oxidation state: in a salt it's usually smaller, and in an alloy it also counts how the atoms share the space.", "Our own script averages the atoms' charges, and gives any maximum of the density on a bond between two like atoms of a non-metal or metalloid to those atoms.", "The remaining notes are on the crystal's structure and ground state.", "Without a U, the gap in r²SCAN+rVV10 of a compound with moments on an open d shell can be several times too narrow.", "r²SCAN+rVV10 can choose the wrong magnetic order, or give one to a crystal that really has none."], "caution": "The crystal's structure or ground state is in some doubt; see the notes after the results.", "structure": {"cell": {"a": 7.232, "b": 7.983, "c": 10.089, "alpha": 102.55, "beta": 102.94, "gamma": 98.07}, "sites": [["N", "2i", 0.1031, 0.1475, 0.3536], ["N", "2i", 0.195, 0.4054, 0.2188], ["N", "2i", 0.332, 0.0484, 0.1804], ["H", "2i", -0.0154, 0.0634, 0.3561], ["H", "2i", 0.0501, 0.6545, 0.6088], ["H", "2i", 0.097, 0.4687, 0.1716], ["H", "2i", 0.1455, 0.3557, 0.5377], ["H", "2i", 0.2138, 0.8407, 0.2495], ["H", "2i", 0.2132, 0.5894, 0.4134], ["H", "2i", 0.2579, 0.0212, 0.4945], ["H", "2i", 0.3225, 0.4401, 0.1955], ["H", "2i", 0.3423, 0.9656, 0.0913], ["H", "2i", 0.3821, 0.4507, 0.4167], ["H", "2i", 0.3982, 0.1958, 0.4585], ["H", "2i", 0.4641, 0.919, 0.3301], ["H", "2i", 0.4489, 0.1493, 0.2131], ["Ni", "2i", 0.0779, 0.1382, 0.1443], ["V", "2i", 0.223, 0.2433, 0.8743], ["V", "2i", 0.3216, 0.6511, 0.8912], ["C", "2i", 0.0996, 0.3291, 0.4228], ["C", "2i", 0.2311, 0.4552, 0.3738], ["C", "2i", 0.2783, 0.0832, 0.411], ["C", "2i", 0.3271, 0.9588, 0.2927], ["O", "2i", 0.0709, 0.1196, 0.9367], ["O", "2i", 0.1884, 0.8024, 0.8815], ["O", "2i", 0.1744, 0.4607, 0.9093], ["O", "2i", 0.1841, 0.1617, 0.7069], ["O", "2i", 0.3937, 0.6015, 0.748], ["O", "2i", 0.4724, 0.2613, 0.9593]], "relaxed_in": "r²SCAN+rVV10", "starting_structure": "a measured one from the Crystallography Open Database"}, "values": {"mean_charges_e": {"N": -1.12, "H": 0.19, "Ni": 1.27, "V": 2.24, "C": 0.33, "O": -1.02}, "charges_of_unlike_sites_e": {"H1": 0.45, "H2": 0.04, "H3": 0.43, "H4": 0.06, "H5": 0.03, "H6": 0.02, "H7": 0.05, "H8": 0.42, "H9": 0.43, "H10": 0.03, "H11": 0.02, "H12": 0.04, "H13": 0.42, "O1": -1.04, "O2": -0.99, "O3": -1.11, "O4": -0.9, "O5": -0.95, "O6": -1.13}, "mean_basin_volumes_Å3": {"N": 11.6, "H": 5.4, "Ni": 8.8, "V": 7.7, "C": 7.8, "O": 17.2}}, "ground_state": {"method": "r²SCAN+rVV10", "program": "our DFT code", "energy_above_hull_meV_per_atom": 78, "magnetic_order": "ferromagnetic", "kind_of_order_is_decided_in_this_method": false}, "notes_on_the_results": {"notes": ["The basins leave out 3% of the cell, where the density is under 0.001 electrons per bohr³.", "The remaining notes are on the crystal's structure and ground state.", "The magnetic order is undecided, since the lowest states are too close to rank with confidence."]}, "run_times": {"this_property": ["Our DFT code, r²SCAN+rVV10 single point with Bader charges (58 atoms, 80 k-points, spin-polarised): 2.0 min on 16 vCPUs (AMD EPYC)."]}}